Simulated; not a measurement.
{"formula": "PrCo(CN)6", "space_group": "P6_3/mmc", "property": "phonon spectrum", "method": {"name": "harmonic phonons by finite displacements in r²SCAN", "program": "Our DFT code for the forces and phonopy 4.13 for the interpolation, with our own scripts for the force constants and sums", "known_error": "In our tests of r²SCAN on insulators without moments, the highest optical frequency at Γ, without any longitudinal shift, was typically 1.3% from the measured one (91 crystals) and the entropy at 298 K 1.2% (62), with nine in ten within about 6 and 4%, but one soft polar mode was 30% too low."}, "notes": ["The force constants are from frozen waves at 4 distinct wavevectors, on a superlattice that is at least 15 Å across.", "The LO–TO splitting is from Born charges and ε∞ found by perturbation theory in our DFT code with r²SCAN.", "The sums over the modes are given whether or not the crystal survives to each temperature, and leave out anharmonicity and thermal expansion.", "The sums also lack the part of the 4f electrons that are held in the core.", "An instability between the calculated wavevectors could be missed, as could a weak one to a uniform strain.", "The Debye temperature is that of a Debye spectrum with the same mean frequency, and can lie far from the usual one, which rests on the sound waves.", "The dispersion's lines are in the reciprocal axes of the conventional cell, and run from Γ up to the wave that doubles the primitive cell. A point with * is interpolated, which is least sure for the lowest branches, and can make a real mode imaginary. At ζ = 0 the longitudinal modes have their shift for that direction.", "Our tests of these vibrations against measurement had no crystal with a partly filled 4f shell in the core.", "The remaining notes are on the crystal's structure and ground state.", "Pr is calculated as trivalent, with its 4f electrons held in the core, so their moment and levels are left out. Its PAW file is pslibrary's, regenerated with an added f projector that was set by agreement with VASP.", "The gap in r²SCAN is usually too narrow, but the 4f levels that are left out, above all Pr's and Tb's, can really lie inside a wide gap, and make the real one narrower still.", "r²SCAN puts the magnetic metals Cr, Fe and Co too low in energy beside many of their compounds, so this crystal's energy above the hull may be too high."], "values": {"has_imaginary_modes": false, "highest_frequency_cm-1": 2257, "optical_frequencies_at_gamma_cm-1": [43, 46, 46, 47, 80, 80, 91, 91, 98, 100, 117, 117, 118, 137, 137, 139, 139, 154, 156, 157, 157, 164, 164, 172, 172, 184, 185, 185, 196, 200, 203, 203, 218, 348, 348, 348, 348, 353, 353, 464, 464, 464, 464, 466, 466, 472, 472, 473, 476, 476, 493, 500, 500, 504, 504, 504, 509, 509, 510, 511, 511, 514, 518, 600, 600, 600, 601, 601, 603, 2203, 2203, 2205, 2206, 2206, 2211, 2211, 2214, 2214, 2225, 2256, 2257], "frequencies_at_zone_boundary_cm-1": {"M": [31, 41, 46, 59, 69, 75, 77, 87, 96, 98, 101, 106, 110, 117, 117, 118, 120, 121, 125, 128, 132, 137, 145, 149, 153, 154, 164, 175, 179, 180, 183, 185, 209, 212, 218, 228, 348, 350, 351, 351, 355, 357, 463, 464, 465, 465, 466, 467, 472, 474, 474, 474, 476, 492, 500, 500, 502, 504, 507, 508, 508, 509, 509, 510, 513, 518, 599, 600, 602, 603, 603, 604, 2203, 2204, 2206, 2206, 2206, 2211, 2213, 2214, 2224, 2232, 2256, 2257], "A": [45, 45, 53, 53, 53, 53, 67, 67, 67, 67, 75, 75, 99, 99, 129, 129, 129, 129, 153, 153, 153, 153, 164, 164, 164, 164, 169, 169, 186, 186, 196, 196, 196, 196, 219, 219, 348, 348, 351, 351, 351, 351, 464, 464, 465, 465, 465, 465, 474, 474, 474, 474, 493, 493, 502, 502, 502, 502, 508, 508, 509, 509, 509, 509, 516, 516, 601, 601, 601, 601, 602, 602, 2204, 2204, 2204, 2204, 2213, 2213, 2213, 2213, 2224, 2224, 2257, 2257], "L": [58, 58, 64, 64, 74, 74, 89, 89, 90, 90, 96, 96, 108, 108, 112, 112, 115, 115, 131, 131, 131, 131, 146, 146, 158, 158, 159, 159, 182, 182, 202, 202, 206, 206, 218, 218, 350, 350, 352, 352, 354, 354, 464, 464, 465, 465, 466, 466, 474, 474, 475, 475, 480, 480, 502, 502, 505, 505, 508, 508, 508, 508, 510, 510, 513, 513, 601, 601, 601, 601, 604, 604, 2204, 2204, 2205, 2205, 2208, 2208, 2213, 2213, 2229, 2229, 2256, 2256]}, "dispersion_cm-1": {"(ζ, 0, 0)": {"ζ = 0": [0, 0, 0, 43, 46, 46, 47, 80, 80, 91, 91, 98, 100, 117, 117, 118, 137, 137, 139, 139, 154, 156, 157, 157, 164, 172, 172, 175, 184, 185, 185, 196, 200, 203, 215, 218, 348, 348, 348, 348, 353, 353, 464, 464, 464, 464, 466, 466, 472, 472, 473, 476, 492, 493, 500, 500, 503, 503, 504, 509, 509, 510, 511, 511, 514, 518, 600, 600, 600, 601, 602, 603, 2203, 2203, 2205, 2206, 2211, 2211, 2214, 2214, 2223, 2225, 2256, 2257], "ζ = 1/4*": [25, 46, 49, 58, 60, 61, 67, 78, 84, 90, 91, 104, 104, 109, 112, 119, 123, 132, 133, 134, 147, 153, 153, 154, 157, 162, 165, 171, 180, 180, 190, 191, 207, 212, 213, 221, 348, 349, 350, 350, 354, 355, 463, 464, 464, 465, 466, 466, 472, 473, 473, 475, 481, 492, 500, 501, 503, 504, 508, 509, 510, 510, 510, 510, 514, 516, 599, 600, 602, 602, 603, 603, 2203, 2204, 2204, 2206, 2209, 2211, 2212, 2214, 2224, 2230, 2256, 2257], "ζ = 1/2": [31, 41, 46, 59, 69, 75, 77, 87, 96, 98, 101, 106, 110, 117, 117, 118, 120, 121, 125, 128, 132, 137, 145, 149, 153, 154, 164, 175, 179, 180, 183, 185, 209, 212, 218, 228, 348, 350, 351, 351, 355, 357, 463, 464, 465, 465, 466, 467, 472, 474, 474, 474, 476, 492, 500, 500, 502, 504, 507, 508, 508, 509, 509, 510, 513, 518, 599, 600, 602, 603, 603, 604, 2203, 2204, 2206, 2206, 2206, 2211, 2213, 2214, 2224, 2232, 2256, 2257]}, "(ζ, ζ, 0)": {"ζ = 0": [0, 0, 0, 43, 46, 46, 47, 80, 80, 91, 91, 98, 100, 117, 117, 118, 137, 137, 139, 139, 154, 156, 157, 157, 164, 172, 172, 175, 184, 185, 185, 196, 200, 203, 215, 218, 348, 348, 348, 348, 353, 353, 464, 464, 464, 464, 466, 466, 472, 472, 473, 476, 492, 493, 500, 500, 503, 503, 504, 509, 509, 510, 511, 511, 514, 518, 600, 600, 600, 601, 602, 603, 2203, 2203, 2205, 2206, 2211, 2211, 2214, 2214, 2223, 2225, 2256, 2257], "ζ = 1/3*": [46, 65, 65, 66, 77, 77, 81, 81, 97, 98, 104, 104, 108, 108, 109, 110, 122, 122, 123, 123, 129, 129, 131, 159, 159, 161, 163, 173, 173, 179, 180, 198, 198, 215, 224, 224, 350, 350, 350, 352, 356, 356, 464, 464, 465, 466, 466, 466, 473, 474, 474, 478, 480, 480, 500, 500, 500, 507, 508, 508, 509, 509, 509, 510, 513, 513, 599, 602, 602, 602, 604, 604, 2203, 2205, 2205, 2206, 2209, 2209, 2212, 2212, 2229, 2229, 2256, 2256], "ζ = 1/2": [31, 41, 46, 59, 69, 75, 77, 87, 96, 98, 101, 106, 110, 117, 117, 118, 120, 121, 125, 128, 132, 137, 145, 149, 153, 154, 164, 175, 179, 180, 183, 185, 209, 212, 218, 228, 348, 350, 351, 351, 355, 357, 463, 464, 465, 465, 466, 467, 472, 474, 474, 474, 476, 492, 500, 500, 502, 504, 507, 508, 508, 509, 509, 510, 513, 518, 599, 600, 602, 603, 603, 604, 2203, 2204, 2206, 2206, 2206, 2211, 2213, 2214, 2224, 2232, 2256, 2257]}, "(0, 0, ζ)": {"ζ = 0": [0, 0, 0, 43, 46, 46, 47, 80, 80, 91, 91, 98, 100, 117, 117, 118, 137, 137, 139, 139, 156, 157, 157, 164, 164, 167, 172, 172, 184, 185, 185, 196, 203, 203, 218, 219, 348, 348, 348, 348, 353, 353, 464, 464, 464, 464, 466, 466, 472, 472, 476, 476, 493, 493, 500, 500, 503, 503, 504, 509, 509, 510, 511, 511, 514, 518, 600, 600, 600, 601, 601, 603, 2203, 2203, 2206, 2206, 2211, 2211, 2214, 2214, 2224, 2225, 2256, 2257], "ζ = 1/4*": [28, 28, 39, 44, 46, 52, 52, 72, 72, 83, 83, 98, 100, 104, 122, 122, 135, 135, 144, 144, 159, 159, 161, 161, 163, 168, 169, 169, 183, 189, 189, 193, 201, 201, 218, 219, 348, 348, 349, 349, 353, 353, 464, 464, 464, 464, 465, 465, 472, 472, 475, 475, 493, 493, 500, 500, 503, 503, 505, 509, 509, 510, 510, 510, 515, 517, 600, 600, 601, 601, 601, 603, 2204, 2204, 2205, 2205, 2212, 2212, 2214, 2214, 2224, 2225, 2256, 2257], "ζ = 1/2": [45, 45, 53, 53, 53, 53, 67, 67, 67, 67, 75, 75, 99, 99, 129, 129, 129, 129, 153, 153, 153, 153, 164, 164, 164, 164, 169, 169, 186, 186, 196, 196, 196, 196, 219, 219, 348, 348, 351, 351, 351, 351, 464, 464, 465, 465, 465, 465, 474, 474, 474, 474, 493, 493, 502, 502, 502, 502, 508, 508, 509, 509, 509, 509, 516, 516, 601, 601, 601, 601, 602, 602, 2204, 2204, 2204, 2204, 2213, 2213, 2213, 2213, 2224, 2224, 2257, 2257]}}, "density_of_states": {"bin_width_cm-1": 200, "percent_of_modes": [38, 12, 29, 7, 0, 0, 0, 0, 0, 0, 0, 14]}, "mean_frequency_cm-1": 580, "mean_frequency_by_element_cm-1": {"Pr": 141, "Co": 356, "C": 743, "N": 528}, "debye_temperature_of_the_mean_frequency_K": 1113, "widest_gap_cm-1": 1599, "branch_groups": [{"branches": 36, "range_cm-1": [0, 228], "kinetic_energy_percent": {"N": 59, "Pr": 16, "C": 16}}, {"branches": 6, "range_cm-1": [348, 357], "kinetic_energy_percent": {"C": 70, "N": 30}}, {"branches": 24, "range_cm-1": [463, 518], "kinetic_energy_percent": {"C": 70, "N": 29}}, {"branches": 6, "range_cm-1": [599, 604], "kinetic_energy_percent": {"C": 45, "Co": 42, "N": 13}}, {"branches": 8, "range_cm-1": [2203, 2214], "kinetic_energy_percent": {"C": 56, "N": 44}}, {"branches": 2, "range_cm-1": [2223, 2232], "kinetic_energy_percent": {"C": 55, "N": 45}}, {"branches": 2, "range_cm-1": [2256, 2257], "kinetic_energy_percent": {"C": 56, "N": 44}}], "zero_point_energy_meV_per_atom": 107.9, "vibrational_free_energy_meV_per_atom": {"50 K": 108, "100 K": 105, "200 K": 94, "298 K": 76, "600 K": -12, "1000 K": -178}, "vibrational_entropy_J_per_K_mol_atoms": {"50 K": 2.3, "100 K": 6.8, "200 K": 14.6, "298 K": 20.9, "600 K": 34.2, "1000 K": 45.2}, "isochoric_heat_capacity_J_per_K_mol_atoms": {"50 K": 4.3, "100 K": 8.6, "200 K": 14.2, "298 K": 17.2, "600 K": 20.6, "1000 K": 22.5}, "isochoric_specific_heat_at_298_K_J_per_g_K": 0.677, "mean_on_site_force_constant_N_per_m": {"Pr": 224, "Co": 614, "C": 757, "N": 659}, "rms_displacement_along_one_axis_at_298_K_Å": {"Pr": 0.091, "Co": 0.093, "C": 0.132, "N": 0.183}, "rms_displacement_along_one_axis_at_0_K_Å": {"Pr": 0.035, "Co": 0.04, "C": 0.067, "N": 0.086}, "rms_displacement_by_axis_at_298_K_Å": {"Pr": {"c": 0.09, "perpendicular to c": 0.092}, "Co": {"c": 0.087, "perpendicular to c": 0.096}, "C": {"c": 0.122, "perpendicular to c": 0.137}, "N": {"c": 0.165, "perpendicular to c": 0.191}}}, "structure": {"cell": {"a": 7.628, "c": 13.257}, "sites": [["Pr", "2c", "1/3", "2/3", 0.25], ["Co", "2a", 0, 0, 0], ["C", "12k", 0.1151, 0.2302, 0.0816], ["N", "12k", 0.1861, 0.3722, 0.1329]], "relaxed_in": "r²SCAN", "starting_structure": "a calculated one from the Materials Project"}, "ground_state": {"method": "r²SCAN", "program": "our DFT code", "energy_above_hull_meV_per_atom": 245, "magnetic_order_without_4f_moments": "none"}, "notes_on_the_results": {"notes": ["The optical frequencies at Γ are without the shift of the longitudinal modes, which takes none above the highest.", "The zone's boundary is listed only where a wave doubles the cell. The softest mode there has 37% of its kinetic energy on Pr, 25% on N, 20% on C and 18% on Co, and moves the atoms mostly perpendicular to c. N moves furthest."]}, "run_times": {"this_property": ["Our DFT code, r²SCAN single point (28 atoms, 24 k-points): 40 s on 4 vCPUs (Intel Xeon).", "Our DFT code, r²SCAN single point, 42 runs: from 9 s (28 atoms, 24 k-points) to 42 s (56 atoms, 12 k-points) on 16 vCPUs, summing to 17 min.", "Our DFT code, r²SCAN DFPT permittivity and Born charges with their ground state (28 atoms, 18 k-points): 87 s on 16 vCPUs (AMD EPYC).", "phonopy, phonon spectrum and thermal properties from given force constants (28 atoms): 4 s on 4 vCPUs (AMD EPYC).", "phonopy, phonon density of states from given force constants (28 atoms): 2 s on 4 vCPUs (AMD EPYC).", "phonopy, phonon dispersion from given force constants (28 atoms): 1 s on 4 vCPUs (AMD EPYC).", "Together these used 4.9 vCPU-hours."]}}